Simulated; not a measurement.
{"series": "Responses to fields and strains: Fluorite oxides with 1 Sr on cation sites and 2 Ta on cation sites, in a cell of 32 formula units, stress-free", "what_changes": "the host", "about": "These values are gathered from the members' own records, and the series may have further members that aren't given here. A pair of members is compared in the methods that have both. The methods disagree on it if two put it in opposite orders, each by more than any stated margin, and it's otherwise too close to tell if one is within that margin. Signs are counted likewise. A percentage is null where the mean size is within the margin. Agreement between methods doesn't show that they're right.", "quantities": [{"quantity": "the polar phase's mean static permittivity", "methods_and_checks": ["DFT, for one domain at 0 K, from structures that the learned potential PET-MAD proposed. Each functional has its own relaxations. Against measurements, the static permittivity of stress-free cells in r²SCAN+rVV10 had errors of −31 to +145% (8 values) in HfO2 and its alloys and −11 to +27% (6 values) in ZrO2 and its alloys."], "members": [{"member": "Hf0.5Zr0.5O2", "r²SCAN+rVV10": 23.7, "r²SCAN": 24.6, "PBEsol": 25.1, "LDA": 23.4, "HSE06": 23.7}, {"member": "HfO2", "r²SCAN+rVV10": 21.8, "r²SCAN": 22.6, "PBEsol": 23.2, "LDA": 21.8, "HSE06": 21.8}, {"member": "ZrO2", "r²SCAN+rVV10": 25.7, "r²SCAN": 26.7, "PBEsol": 27.0, "LDA": 25.0, "HSE06": 25.7}], "agreement": {"margin": 0.2, "all methods": {"on_each_member's_sign": {"agree": 3, "disagree": 0}, "on_each_pair's_order": {"agree": 3, "disagree": 0}}, "r²SCAN against r²SCAN+rVV10": {"on_each_member's_sign": {"agree": 3, "disagree": 0}, "on_each_pair's_order": {"agree": 3, "disagree": 0}, "mean_difference": 0.9, "mean_absolute_difference_as_percent_of_the_mean_size": 3.8, "mean_absolute_difference_in_changes_between_members_as_percent_of_their_mean_size": 5.1}, "PBEsol against r²SCAN+rVV10": {"on_each_member's_sign": {"agree": 3, "disagree": 0}, "on_each_pair's_order": {"agree": 3, "disagree": 0}, "mean_difference": 1.37, "mean_absolute_difference_as_percent_of_the_mean_size": 5.8, "mean_absolute_difference_in_changes_between_members_as_percent_of_their_mean_size": 2.6}, "LDA against r²SCAN+rVV10": {"on_each_member's_sign": {"agree": 3, "disagree": 0}, "on_each_pair's_order": {"agree": 3, "disagree": 0}, "mean_difference": -0.333, "mean_absolute_difference_as_percent_of_the_mean_size": 1.4, "mean_absolute_difference_in_changes_between_members_as_percent_of_their_mean_size": 17.9}, "HSE06 against r²SCAN+rVV10": {"on_each_member's_sign": {"agree": 3, "disagree": 0}, "on_each_pair's_order": {"agree": 3, "disagree": 0}, "mean_difference": 0.0, "mean_absolute_difference_as_percent_of_the_mean_size": 0.0, "mean_absolute_difference_in_changes_between_members_as_percent_of_their_mean_size": 0.0}}}, {"quantity": "the polar phase's e33, in C/m²", "methods_and_checks": ["DFT, for one domain at 0 K, from structures that the learned potential PET-MAD proposed. Each functional has its own relaxations. Signs are for an axis along the polarisation, as counted from the fluorite structure. This quantity wasn't checked against measurements in HfO2 or ZrO2."], "members": [{"member": "Hf0.5Zr0.5O2", "r²SCAN+rVV10": -1.51, "r²SCAN": -1.37, "PBEsol": -1.42, "LDA": -1.61, "HSE06": -1.35}, {"member": "HfO2", "r²SCAN+rVV10": -1.41, "r²SCAN": -1.29, "PBEsol": -1.33, "LDA": -1.48, "HSE06": -1.31}, {"member": "ZrO2", "r²SCAN+rVV10": -1.67, "r²SCAN": -1.51, "PBEsol": -1.54, "LDA": -1.77, "HSE06": -1.44}], "agreement": {"margin": 0.015, "all methods": {"on_each_member's_sign": {"agree": 3, "disagree": 0}, "on_each_pair's_order": {"agree": 3, "disagree": 0}}, "r²SCAN against r²SCAN+rVV10": {"on_each_member's_sign": {"agree": 3, "disagree": 0}, "on_each_pair's_order": {"agree": 3, "disagree": 0}, "mean_difference": 0.14, "mean_absolute_difference_as_percent_of_the_mean_size": 9.2, "mean_absolute_difference_in_changes_between_members_as_percent_of_their_mean_size": 15.4}, "PBEsol against r²SCAN+rVV10": {"on_each_member's_sign": {"agree": 3, "disagree": 0}, "on_each_pair's_order": {"agree": 3, "disagree": 0}, "mean_difference": 0.1, "mean_absolute_difference_as_percent_of_the_mean_size": 6.5, "mean_absolute_difference_in_changes_between_members_as_percent_of_their_mean_size": 19.2}, "LDA against r²SCAN+rVV10": {"on_each_member's_sign": {"agree": 3, "disagree": 0}, "on_each_pair's_order": {"agree": 3, "disagree": 0}, "mean_difference": -0.09, "mean_absolute_difference_as_percent_of_the_mean_size": 5.9, "mean_absolute_difference_in_changes_between_members_as_percent_of_their_mean_size": 11.5}, "HSE06 against r²SCAN+rVV10": {"on_each_member's_sign": {"agree": 3, "disagree": 0}, "on_each_pair's_order": {"agree": 3, "disagree": 0}, "mean_difference": 0.163, "mean_absolute_difference_as_percent_of_the_mean_size": 10.7, "mean_absolute_difference_in_changes_between_members_as_percent_of_their_mean_size": 50.0}}}, {"quantity": "the polar phase's d33 with its plane clamped, in pm/V", "methods_and_checks": ["DFT, for one domain at 0 K, from structures that the learned potential PET-MAD proposed. Each functional has its own relaxations. Signs are for an axis along the polarisation, as counted from the fluorite structure. This quantity wasn't checked against measurements in HfO2 or ZrO2."], "members": [{"member": "Hf0.5Zr0.5O2", "r²SCAN+rVV10": -4.08, "r²SCAN": -3.65, "PBEsol": -3.95, "LDA": -4.37, "HSE06": -3.49}, {"member": "HfO2", "r²SCAN+rVV10": -3.64, "r²SCAN": -3.3, "PBEsol": -3.59, "LDA": -3.86, "HSE06": -3.3}, {"member": "ZrO2", "r²SCAN+rVV10": -4.67, "r²SCAN": -4.17, "PBEsol": -4.43, "LDA": -4.97, "HSE06": -3.79}], "agreement": {"margin": 0.05, "all methods": {"on_each_member's_sign": {"agree": 3, "disagree": 0}, "on_each_pair's_order": {"agree": 3, "disagree": 0}}, "r²SCAN against r²SCAN+rVV10": {"on_each_member's_sign": {"agree": 3, "disagree": 0}, "on_each_pair's_order": {"agree": 3, "disagree": 0}, "mean_difference": 0.423, "mean_absolute_difference_as_percent_of_the_mean_size": 10.3, "mean_absolute_difference_in_changes_between_members_as_percent_of_their_mean_size": 15.5}, "PBEsol against r²SCAN+rVV10": {"on_each_member's_sign": {"agree": 3, "disagree": 0}, "on_each_pair's_order": {"agree": 3, "disagree": 0}, "mean_difference": 0.14, "mean_absolute_difference_as_percent_of_the_mean_size": 3.4, "mean_absolute_difference_in_changes_between_members_as_percent_of_their_mean_size": 18.4}, "LDA against r²SCAN+rVV10": {"on_each_member's_sign": {"agree": 3, "disagree": 0}, "on_each_pair's_order": {"agree": 3, "disagree": 0}, "mean_difference": -0.27, "mean_absolute_difference_as_percent_of_the_mean_size": 6.5, "mean_absolute_difference_in_changes_between_members_as_percent_of_their_mean_size": 7.8}, "HSE06 against r²SCAN+rVV10": {"on_each_member's_sign": {"agree": 3, "disagree": 0}, "on_each_pair's_order": {"agree": 3, "disagree": 0}, "mean_difference": 0.603, "mean_absolute_difference_as_percent_of_the_mean_size": 14.6, "mean_absolute_difference_in_changes_between_members_as_percent_of_their_mean_size": 52.4}}}, {"quantity": "the tetragonal phase's mean static permittivity", "methods_and_checks": ["DFT, for one domain at 0 K, from structures that the learned potential PET-MAD proposed. Each functional has its own relaxations. Against measurements, the static permittivity of stress-free cells in r²SCAN+rVV10 had errors of −31 to +145% (8 values) in HfO2 and its alloys and −11 to +27% (6 values) in ZrO2 and its alloys."], "members": [{"member": "Hf0.5Zr0.5O2", "note": "In every method the tetragonal cell has distorted with the cell's own period, and only 38 to 41% of the Hf and Zr that could have eight bonds keep them. That can halve its permittivity.", "r²SCAN+rVV10": 30.9, "r²SCAN": 32.6, "PBEsol": 33.8, "LDA": 36.2, "HSE06": 31.5}, {"member": "HfO2", "note": "In every method the tetragonal cell has distorted with the cell's own period, and only 34 to 38% of the Hf and Zr that could have eight bonds keep them. That can halve its permittivity.", "r²SCAN+rVV10": 28.5, "r²SCAN": 29.3, "PBEsol": 30.7, "LDA": 29.1, "HSE06": 28.4}, {"member": "ZrO2", "note": "In r²SCAN and HSE06 the tetragonal cell has distorted with the cell's own period, and only 66 to 76% of the Hf and Zr that could have eight bonds keep them. That can halve its permittivity. The other methods are in a less distorted form.", "r²SCAN+rVV10": 48.4, "r²SCAN": 48.1, "PBEsol": 51.3, "LDA": 41.7, "HSE06": 41.6}], "agreement": {"margin": 0.4, "all methods": {"on_each_member's_sign": {"agree": 3, "disagree": 0}, "on_each_pair's_order": {"agree": 3, "disagree": 0}}, "r²SCAN against r²SCAN+rVV10": {"on_each_member's_sign": {"agree": 3, "disagree": 0}, "on_each_pair's_order": {"agree": 3, "disagree": 0}, "mean_difference": 0.733, "mean_absolute_difference_as_percent_of_the_mean_size": 2.6, "mean_absolute_difference_in_changes_between_members_as_percent_of_their_mean_size": 10.1}, "PBEsol against r²SCAN+rVV10": {"on_each_member's_sign": {"agree": 3, "disagree": 0}, "on_each_pair's_order": {"agree": 3, "disagree": 0}, "mean_difference": 2.67, "mean_absolute_difference_as_percent_of_the_mean_size": 7.4, "mean_absolute_difference_in_changes_between_members_as_percent_of_their_mean_size": 3.5}, "LDA against r²SCAN+rVV10": {"on_each_member's_sign": {"agree": 3, "disagree": 0}, "on_each_pair's_order": {"agree": 3, "disagree": 0}, "mean_difference": -0.267, "mean_absolute_difference_as_percent_of_the_mean_size": 11.7, "mean_absolute_difference_in_changes_between_members_as_percent_of_their_mean_size": 60.3}, "HSE06 against r²SCAN+rVV10": {"on_each_member's_sign": {"agree": 3, "disagree": 0}, "on_each_pair's_order": {"agree": 3, "disagree": 0}, "mean_difference": -2.1, "mean_absolute_difference_as_percent_of_the_mean_size": 7.0, "mean_absolute_difference_in_changes_between_members_as_percent_of_their_mean_size": 37.2}}}, {"quantity": "the monoclinic phase's mean static permittivity", "methods_and_checks": ["DFT, for one domain at 0 K, from structures that the learned potential PET-MAD proposed. Each functional has its own relaxations. Against measurements, the static permittivity of stress-free cells in r²SCAN+rVV10 had errors of −31 to +145% (8 values) in HfO2 and its alloys and −11 to +27% (6 values) in ZrO2 and its alloys."], "members": [{"member": "Hf0.5Zr0.5O2", "r²SCAN+rVV10": 19.2, "r²SCAN": 19.7, "PBEsol": 20.2, "LDA": 19.1, "HSE06": 18.9}, {"member": "HfO2", "r²SCAN+rVV10": 18.1, "r²SCAN": 18.5, "PBEsol": 19.0, "LDA": 18.1, "HSE06": 17.8}, {"member": "ZrO2", "r²SCAN+rVV10": 20.5, "r²SCAN": 20.9, "PBEsol": 21.3, "LDA": 20.1, "HSE06": 20.0}], "agreement": {"margin": 0.2, "all methods": {"on_each_member's_sign": {"agree": 3, "disagree": 0}, "on_each_pair's_order": {"agree": 3, "disagree": 0}}, "r²SCAN against r²SCAN+rVV10": {"on_each_member's_sign": {"agree": 3, "disagree": 0}, "on_each_pair's_order": {"agree": 3, "disagree": 0}, "mean_difference": 0.433, "mean_absolute_difference_as_percent_of_the_mean_size": 2.2, "mean_absolute_difference_in_changes_between_members_as_percent_of_their_mean_size": 4.2}, "PBEsol against r²SCAN+rVV10": {"on_each_member's_sign": {"agree": 3, "disagree": 0}, "on_each_pair's_order": {"agree": 3, "disagree": 0}, "mean_difference": 0.9, "mean_absolute_difference_as_percent_of_the_mean_size": 4.7, "mean_absolute_difference_in_changes_between_members_as_percent_of_their_mean_size": 8.3}, "LDA against r²SCAN+rVV10": {"on_each_member's_sign": {"agree": 3, "disagree": 0}, "on_each_pair's_order": {"agree": 3, "disagree": 0}, "mean_difference": -0.167, "mean_absolute_difference_as_percent_of_the_mean_size": 0.9, "mean_absolute_difference_in_changes_between_members_as_percent_of_their_mean_size": 16.7}, "HSE06 against r²SCAN+rVV10": {"on_each_member's_sign": {"agree": 3, "disagree": 0}, "on_each_pair's_order": {"agree": 3, "disagree": 0}, "mean_difference": -0.367, "mean_absolute_difference_as_percent_of_the_mean_size": 1.9, "mean_absolute_difference_in_changes_between_members_as_percent_of_their_mean_size": 8.3}}}]}